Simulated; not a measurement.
{"formula": "TiRuSi", "space_group": "Ima2", "property": "surface energy and work function", "of": {"face": "(0 1 1)", "terminations": ["Si, with Ti2Ru2 at 0.24 Å beneath it as cut", "2 Ru, with 2 Si at 0.43 Å and 2 Ti at 0.93 Å beneath it as cut"]}, "method": {"name": "r²SCAN on a slab", "program": "dft", "known_error": "In our r²SCAN tests, work functions were 0.2 eV too low on average and up to 0.7 (37 faces of 16 crystals), and five elements' mean surface energies within 21% of measurement; compounds' are untested."}, "notes": ["The surface stress is rough: in our test on one face of a metal, it went from 0.8 to 1.9 N/m with the mesh and the thickness.", "The cut breaks 17.6 Ti–Ru (2.71 to 3.23 Å), 13.2 Ru–Si (2.40 to 2.45 Å), 13.2 Ti–Si (2.63 to 2.66 Å), 8.8 Ru–Ru (2.83 to 2.86 Å) and 4.4 Ti–Ti (3.18 to 3.28 Å) bonds per nm², for the two new faces together.", "The slab's two sides differ, so its energy and stress are their means, and any pair of numbers is in the order of the terminations.", "The slab is bare and stoichiometric. A learned potential (PET-OMat) chose its cut and starting positions, from which r²SCAN relaxed it, with its middle held. A reconstruction may have been missed, and no other thickness was tried."], "caution": "The crystal's structure or ground state is in some doubt; see the notes after the results.", "structure": {"cell": {"a": 7.056, "b": 11.141, "c": 6.458}, "sites": [["Ti", "4b", 0.25, 0.004, 0], ["Ti", "4b", 0.25, 0.2238, 0.3526], ["Ti", "4b", 0.25, 0.6954, 0.8797], ["Ru", "4a", 0, 0, 0.3294], ["Ru", "8c", 0.035, 0.6263, 0.2071], ["Si", "4b", 0.25, 0.031, 0.5902], ["Si", "8c", 0.0072, 0.6675, 0.5786]], "relaxed_in": "r²SCAN", "starting_structure": "a measured one from the Crystallography Open Database", "slab": {"atoms": 36, "thickness_A": 11.2, "surface_cell": {"a": 7.06, "b": 7.34, "gamma": 118.7}}}, "values": {"mean_surface_energy_J_per_m2": 2.72, "work_function_eV": [4.28, 4.31], "mean_tensile_surface_stress_averaged_over_directions_N_per_m": 2.7, "outer_atoms_move_out_from_slab_middle_A": [{"Si": -0.37}, {"Ru": -0.17}]}, "ground_state": {"method": "r²SCAN", "program": "dft", "energy_above_hull_meV_per_atom": 0, "magnetic_order": "none"}, "notes_on_the_results": {"notes": ["Another cut of this face gives 2.69 J/m², as the mean of its two sides.", "The remaining notes are on the crystal's structure and ground state.", "Learned potentials relaxed some other structures of this formula and put them higher, and DFT didn't calculate them, so one may still be lower."]}, "run_times": {"this_property": ["The learned potential PET-OMat, first guess at the structure, which DFT may not use (18 atoms): 11 s on 4 vCPUs (AMD EPYC).", "The learned potential PET-OMat, screening and relaxations of candidate slabs, 4 runs (at most 112 atoms): from 1.9 min (1 face) to 4.1 min (13 faces) on 16 vCPUs, summing to 11 min.", "r²SCAN relaxation in a fixed cell, 5 runs (cell with vacuum): from 48 s (36 atoms, 36 k-points, 6 steps) to 2.2 min (72 atoms, 18 k-points, 7 steps) on 16 vCPUs (AMD EPYC), summing to 7.5 min.", "r²SCAN single point, 7 runs: from 40 s (36 atoms, 64 k-points, cell with vacuum) to 4.0 min (36 atoms, 495 k-points) on 16 vCPUs (AMD EPYC), summing to 13 min.", "r²SCAN single point, 2 runs (18 atoms): 4.7 min (792 k-points) and 10 min (896 k-points) on 4 vCPUs (AMD EPYC).", "Together these used 9.4 vCPU-hours.", "These runs were for 5 cuts of its faces together."]}}